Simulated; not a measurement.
{"fragment": "AlH2(dmap)", "formula": "AlC5H14NO", "abbreviations": {"dmap": "1-dimethylamino-2-propoxide, C5H12NO"}, "face": "NiAl(100)", "about": "Part of a network of reactions for the thermal atomic layer deposition of NiAl on itself. The slab was cut from the crystal at rev-vdW-DF2's lattice (a = 2.881 Å), and is 8.6 Å thick, with its lowest 57% of atoms held and Al outermost. In rev-vdW-DF2 its surface energy is 26% above that of the lowest face that was tried, (110), at chemical potentials midway between those of the film's equilibria with its two neighbouring solids. In rev-vdW-DF2's tests of this slab with Cl, CO and an adatom, a finer k-mesh than the energies' moved an energy of adsorption by up to 0.02 eV (1.4%), a wider cell (where the site was the same) by 0.007 eV (0.4%), and more held layers by 0.03 eV (1.9%), where the percentages are of those energies' mean size.", "method": "Plane-wave PAW DFT. rev-vdW-DF2 made the structures and vibrations, from starts that learned potentials proposed, and r²SCAN+rVV10, optB88-vdW and RPBE are single points on those structures. optB88-vdW is close kin to rev-vdW-DF2, so their agreement shows little, and RPBE has no dispersion, so it binds large fragments too weakly. A star marks what is adsorbed. Each fragment is alone in its cell on a clean face, where a film that grows is crowded and rough. Energies are electronic, with no zero-point energy unless they say so. The slab is Al48Ni36, with its lowest 48 atoms held, in a cell of 1.00 nm² by 27.5 Å, with a dipole correction. Its k-mesh is 2×2 shifted for structures and 3×3 shifted for energies, which are extrapolated from a Gaussian smearing of 0.2 eV. Each energy had a search for lower electronic states. rev-vdW-DF2's also tested for a magnet, and the other methods have spin only where it found one. Free molecules and solids were relaxed in rev-vdW-DF2 too, in cells and meshes of their own, and each method has one cutoff for them and the slab. Atoms count as bonded within 1.22 times the sum of their covalent radii plus 0.1 Å, and hollows of different stacking aren't told apart. Wavenumbers are with the slab held still, so by the reduced mass the stretch of a bond to one of its atoms is too low, by up to about half where that atom is much the lighter.", "search": "The learned potential PET-MAD relaxed 112 starts, which were made by docking it at random sites. It then tried 96 changes to the lowest. Another learned potential relaxed 144 more starts. DFT relaxed 3 of the proposed structures.", "known_errors": ["Against 9 binding energies of H, O and small molecules on Ru, Rh and Ir, derived from measurements, the mean absolute error was 0.33 eV (29% of the mean size) in rev-vdW-DF2, 0.49 (43%) in r²SCAN+rVV10, 0.33 (29%) in optB88-vdW and 0.29 (25%) in RPBE. In rev-vdW-DF2, all of them were too strong. RPBE's error is mostly that of NH₃ and two alkanes, which it binds too weakly or not at all. In rev-vdW-DF2, 7 differences between them of over 0.2 eV (0.61 on average) were 25% off, and 100% had the right sign. So rev-vdW-DF2 missed our pass mark (0.2 eV and 25%, with differences under 50% off and 85% right in sign). Trends between faces are barely tested. No measured case had a halogen, a precursor or a large ligand, or was on Mo or a compound.", "In all 26 whole reactions that were checked against tabulated enthalpies (of metal halides, carbonyls and RuO₄), all four methods put the way from the gaseous precursor to the film too far uphill, by a mean 1.6 to 1.9 eV a molecule (47% to 57% of the mean size). Their spread doesn't show this error, and how it's shared among the steps is unknown.", "A random 75 early fragments were searched again, about three times as hard and from another seed. In rev-vdW-DF2 that found a state over 0.1 eV lower (3% of a mean formation energy) in 6 of them, by at most 0.8 eV. The larger ones among them had had about 50 to 65 starts on PET-MAD, where later ones have 112."], "first_starts_that_became_something_else_on_PET-MAD": {"AlH(dmap)* + H*": 6}, "adsorption_energy_eV": {"reaction": "AlH2(dmap)(g) → AlH2(dmap)*", "rev-vdW-DF2": -3.26, "r²SCAN+rVV10": -3.67, "optB88-vdW": -3.29, "RPBE": -2.02, "range": "1.65 eV, 54% of their mean size (0.41 eV without RPBE)", "signs": "agree"}, "formation_energy_eV": {"reaction": "Al(solid) + 5 CH4(g) + H2O(g) + NH3(g) → AlH2(dmap)* + 5.5 H2(g)", "rev-vdW-DF2": 0.47, "r²SCAN+rVV10": 0.63, "optB88-vdW": 0.17, "RPBE": 3.07, "range": "2.90 eV, 267% of their mean size (0.46 eV without RPBE)", "signs": "agree"}, "desorption": {"about": "Whole, by detailed balance with an ideal gas, assuming that every collision sticks with no barrier, on 15 sites a nm². It may react sooner. The adsorbate's atoms vibrate harmonically on a rigid slab, with imaginary modes and those under 50 cm⁻¹ raised to that, which understates the entropy of what is loosely bound.", "°C": [200, 300, 400], "rev-vdW-DF2_zero_point_change_on_adsorbing_eV": 0.06, "free_energy_of_adsorption_at_10_Pa_eV": {"rev-vdW-DF2": [-1.75, -1.45, -1.15], "r²SCAN+rVV10": [-2.16, -1.86, -1.56], "optB88-vdW": [-1.78, -1.48, -1.18], "RPBE": [-0.51, -0.21, 0.09]}, "log10_rate_constant_per_s": {"rev-vdW-DF2": [-14.8, -8.9, -4.8], "r²SCAN+rVV10": [-19.1, -12.5, -7.9], "optB88-vdW": [-15.1, -9.2, -5.1], "RPBE": [-1.6, 2.0, 4.4], "range": [17.5, 14.5, 12.3], "range_without_RPBE": [4.3, 3.6, 3.1]}}, "in_rev-vdW-DF2": {"bonded": "Al to 4 Al and 1 Ni; O to 1 Al; H to 1 Al (×2)", "bonds_to_the_slab_Å": {"Al1–Al(s)": [2.51, 2.73, 2.75, 2.89], "Al1–Ni(s)": [2.91], "O8–Al(s)": [1.87], "H21–Al(s)": [1.69], "H22–Al(s)": [1.7]}, "own_bonds_Å": {"C2–C6": 1.52, "Al1–O8": 1.9, "C6–O8": 1.44, "C6–C9": 1.53, "Al1–N12": 2.07, "C9–N12": 1.49, "N12–C13": 1.48, "N12–C17": 1.48, "Al1–H21": 1.87, "Al1–H22": 1.86}, "bader_charge_e": "not given, as its basins were doubtful", "work_function_eV": {"clean": 4.22, "with_it": 2.42}, "d_band_centre_of_the_bonded_atoms_when_clean_eV": -1.98, "largest_move_of_a_slab_atom_Å": 0.19, "wavenumbers_cm-1": "48 61 75 127 136 160 170 197 238 241 256 279 299 313 357 407 414 477 493 521 583 651 673 818 855 901 921 954 982 993 1000 1054 1072 1084 1113 1164 1174 1230 1261 1290 1316 1349 1360 1391 1412 1423 1427 1432 1436 1442 1445 1451 1455 1519 2874 2921 2922 2927 2931 2989 2999 3004 3007 3009 3038 3049", "poses_and_their_eV_above_it_on_the_structures_mesh": [["Al to 4 Al and 1 Ni; O to 1 Al; H to 1 Al (×2)", 0.0], ["Al to 4 Al and 1 Ni; O to 1 Al; H to 1 Al (×2)", 0.07]], "structure_Å": "Al1 0.00 0.00 1.67; C2 3.72 0.69 3.40; H3 4.00 -0.37 3.30; H4 3.97 1.04 4.42; H5 4.31 1.27 2.68; C6 2.24 0.86 3.14; H7 1.98 1.94 3.17; O8 1.85 0.35 1.85; C9 1.40 0.06 4.14; H10 1.51 0.45 5.17; H11 1.75 -0.98 4.12; N12 -0.04 0.06 3.74; C13 -0.74 -1.14 4.27; H14 -0.73 -1.13 5.37; H15 -0.25 -2.04 3.89; H16 -1.78 -1.13 3.91; C17 -0.74 1.28 4.21; H18 -0.81 1.27 5.31; H19 -0.19 2.18 3.89; H20 -1.74 1.31 3.77; H21 -0.19 1.86 1.63; H22 0.49 -1.79 1.66; Ni(s) 0.29 0.05 -1.23; Al(s) -0.19 2.15 -0.03; Al(s) 2.34 0.48 0.05; Al(s) -1.90 -0.37 0.07; Al(s) 0.65 -2.05 -0.01"}, "run_times": ["a search for a fragment's poses with the learned potential PET-MAD (106 atoms): 616 s on 16 vCPUs (AMD EPYC).", "relaxations with a learned potential, and not DFT (106 atoms): 13 s on one shared H100.", "rev-vdW-DF2 relaxation of a slab, 4 runs (84 to 106 atoms): 53 to 499 s each on 16 vCPUs (AMD EPYC, Intel Xeon).", "rev-vdW-DF2 single point on a slab, with a search for lower electronic states, 3 runs (84 to 106 atoms): 37 to 851 s each on 16 vCPUs (AMD EPYC, Intel Xeon).", "r²SCAN+rVV10 single point on a slab, with a search for lower electronic states, 2 runs (84 to 106 atoms): 130 to 520 s each on 16 vCPUs (AMD EPYC, Intel Xeon).", "optB88-vdW single point on a slab, with a search for lower electronic states, 2 runs (84 to 106 atoms): 44 to 73 s each on 16 vCPUs (AMD EPYC, Intel Xeon).", "RPBE single point on a slab, with a search for lower electronic states, 2 runs (84 to 106 atoms): 44 to 80 s each on 16 vCPUs (Intel Xeon).", "rev-vdW-DF2 force constants of an adsorbate by finite differences in the DFT code, 4 runs (106 atoms): 445 to 1,394 s each on 16 vCPUs (AMD EPYC, Intel Xeon)."]}